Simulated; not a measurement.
{"formula": "CaAg2Se2", "space_group": "P-3m1", "property": "lattice thermal conductivity", "of": {"temperature_K": 600}, "method": {"name": "the phonons' Boltzmann equation with three-phonon, four-phonon and isotope scattering, and wave-like tunnelling between branches, on forces from r²SCAN", "program": "The DFT code, phono3py 4.13 and FourPhonon 1.3, with our own scripts for the force constants", "known_error": "In our tests near 300 K, some in PBEsol, crystals that were too anharmonic for this method or had imaginary modes came out at 0.3 to 4 times the measured value."}, "notes": ["The crystal is taken as perfectly ordered, and any mixing of its elements on one kind of site, as in a solid solution, would usually lower the conductivity, and greatly if their masses differ widely.", "Wavevectors q are in the reciprocal axes of the conventional cell.", "The remaining notes are on the crystal's structure and ground state.", "r²SCAN puts Cu's and Ag's filled d levels too high, so such a compound's gap is typically 0.6 to 1.1 eV too narrow, and can close."], "caution": "Some of these results are doubtful; see the notes after them.", "values": {"conductivity_W_per_m_K": null}, "structure": {"cell": {"a": 4.332, "c": 7.12}, "sites": [["Ag", "2d", "1/3", "2/3", 0.3885], ["Ca", "1a", 0, 0, 0], ["Se", "2d", "1/3", "2/3", 0.7746]], "relaxed_in": "r²SCAN", "starting_structure": "a calculated one, made by putting other elements into a structure from the Materials Project or the Crystallography Open Database and relaxing it with the learned potential PET-OMat"}, "ground_state": {"method": "r²SCAN", "program": "dft", "energy_above_hull_meV_per_atom": 14, "magnetic_order": "none"}, "notes_on_the_results": {"notes": ["The conductivity isn't settled, since in displacements as large as thermal motion's at 600 K the cubic forces are 41.3% of the harmonic ones, and we trust force constants of the lattice at rest only up to 30%. The fitted force constants give no imaginary phonon.", "Its phonons' widths are on average 31.4% of their frequencies, counting none as over 100%, where we trust this perturbation theory only up to 8%. Without four-phonon scattering, whose calculated rates are unsure once they are so high, the mean width would be 16.5%. The solution itself came to 0.44 W/(m K), as a mean over directions. That and the figures below may be far off, and count as no values. In our tests, crystals that were too anharmonic mostly came out at 0.4 to 0.9 times their measured conductivities, but CuI at 4 times. The force constants were fitted to the forces in 114 randomly displaced supercells, with Born charges found by perturbation theory with r²SCAN.", "By direction, the solution came to 0.46 W/(m K) in the plane of a and b, and 0.41 along c.", "The heat capacity is 1.78 MJ/(m³ K). In displacements as large as classical thermal motion's, the cubic forces are 41% of the harmonic ones. The strongest bonds set that figure, which says little of a loosely held atom. Over all the modes, most of which carry little heat, the phonons' widths are on average 31.4% of their frequencies, and would be 16.5% without four-phonon scattering. Four-phonon collisions make 32% of the scattering of those that carry the heat.", "Half of the heat is carried by phonons below 31 cm⁻¹, and nine tenths below 170, in a spectrum that reaches 234. Half is carried by free paths of over 4.4 nm, in modes that hold 0.60% of the heat capacity. Half is carried by phonons that are faster than 1.9 km/s, and half by those that live longer than 1.9 ps. These medians follow whichever modes still carry the heat, so more scattering can raise them.", "By frequency, in steps of 20 cm⁻¹ from zero, the shares of the heat are 32, 31, 8, 2, 2, 5, 7, 2, 3 and 5%, with 3% above 200. By branch, counted from the lowest at each wavevector, the first 6 carry 24, 20, 26, 1, 1 and 0%, and the other 9 together 27%.", "These are the 8 modes with the largest shares of the heat on this mesh of 2,601 wavevectors, each with its number of equivalent wavevectors, its frequency, speed and lifetime, and their joint share: branch 3 at q = (1/17, 0, 0), ×6, 20 cm⁻¹, 3.7 km/s, 9.1 ps, 7.7%; branch 1 at q = (1/17, 0, 0), ×6, 10 cm⁻¹, 1.9 km/s, 19 ps, 4.4%; branch 3 at q = (0, 0, 1/9), ×2, 20 cm⁻¹, 3.7 km/s, 10 ps, 3.4%; branch 1 at q = (0, 1/17, 1/9), ×6, 15 cm⁻¹, 2.0 km/s, 15 ps, 3.3%; branch 2 at q = (1/17, 0, 1/9), ×6, 15 cm⁻¹, 1.9 km/s, 14 ps, 3.0%; branch 3 at q = (0, 1/17, 1/9), ×6, 27 cm⁻¹, 3.5 km/s, 4.1 ps, 2.8%; branch 1 at q = (1/17, 0, 1/9), ×6, 13 cm⁻¹, 1.6 km/s, 14 ps, 2.1%; branch 3 at q = (1/17, 0, 1/9), ×6, 29 cm⁻¹, 3.6 km/s, 2.8 ps, 2.0%. The modes nearest Γ also stand for the longer waves that the mesh misses, so their shares, and those of the lowest frequencies, depend on the mesh. The four-phonon rates are sampled at random, so the lifetime and share of a mode that is scattered mostly that way can be far off.", "It would be 31% higher without four-phonon scattering, the same with one isotope of each element, and the same by relaxation times, which treat every collision as resisting the flow. Tunnelling between modes gives 47% of it, or 0.21 W/(m K), which is left out of the shares of the heat above. Our own correction for the longest sound waves, which phono3py's mesh samples poorly, gives 7% of the conductivity. In grains of 100 nm, whose walls scatter every phonon, it is 0.42 W/(m K), or 95% as much. That includes 0.21 W/(m K) of tunnelling, which was calculated again with the walls' scattering added to the modes' widths. Of the heat in those grains, tunnelling aside, half is carried below 36 cm⁻¹ and nine tenths below 176, and the lowest three branches carry 66%. With tunnelling, the conductivity within such a grain is 0.43 W/(m K) along a, 0.43 along b and 0.39 along c. Tunnelling isn't calculated again for the mean values without four-phonon scattering and with one isotope of each element, but is held at 0.21 W/(m K).", "By the fitted force constants, the lowest optical mode at Γ is 67 cm⁻¹, moving the atoms mostly perpendicular to c, with 79% of its kinetic energy on Ag and 21% on Se; and the lowest mode of the waves that double the cell, at L, is 34 cm⁻¹, moving the atoms mostly perpendicular to c, with 83% of its kinetic energy on Ag and 15% on Se. Under 40 cm⁻¹ the fit can be off by tens of cm⁻¹, and can hide a weak instability. A mode can be low because its atoms are heavy, so these shares needn't show which atom is held most loosely.", "At 600 K its phonons are strongly damped. Heat then also shifts their frequencies, which is left out, and can change the value by a third or more.", "A separate calculation of its harmonic spectrum, by frozen waves, found no imaginary mode at its own wavevectors."]}, "run_times": {"this_property": ["Drawing of randomly displaced supercells: 1 s on 4 vCPUs (AMD EPYC).", "r²SCAN single point, 106 runs: from 12 s (20 atoms, 2×2×2 k-mesh) to 41 s (30 atoms, 12 k-points) on 4 vCPUs (AMD EPYC), summing to 44 min.", "r²SCAN single point, 12 runs (30 atoms): from 12 s (16 k-points) to 27 s (3×3×3 k-mesh) on 16 vCPUs (AMD EPYC), summing to 3.3 min.", "r²SCAN DFPT permittivity and Born charges with their ground state (5 atoms, 240 k-points, 756-point k-mesh for the density and further k-points of its own for the field's response): 28 s on 16 vCPUs (AMD EPYC).", "phono3py and FourPhonon, phonon Boltzmann transport with three-phonon scattering and randomly sampled four-phonon processes, after a fit of force constants to given forces (5 atoms, 2,601 three-phonon q-points): 3.2 min on 16 vCPUs (AMD EPYC).", "Together these used 4.8 vCPU-hours."]}}